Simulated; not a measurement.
{"material": "amorphous P₂Sn₂O₉ on 4H-SiC", "family": "amorphous insulators on GaN and silicon carbide", "design": {"channel": "4H-SiC", "host": "Sn", "guest": "P", "share": 0.5, "nitrogen": 0}, "what": "one periodic stack of amorphous P₂Sn₂O₉ and 4H-SiC(0001), with two interfaces", "formula": "Sn16C120H24O84P16Si120", "method": "Quenched from the melt with the learned potential PET-MAD, and partly relaxed in r²SCAN with the channel's inner planes held. The barriers use this stack's line-up, HSE06 edges for the channel, and dielectric-dependent PBE0 edges for the vibrating glass. The channel is two mirrored halves, whose backs are capped with hydrogen and face each other across a gap.", "check_against_measurements": {"summary": "Barriers for holes were compared with 18 photoemission values from three groups, mostly of simple oxides on GaN. A change of insulator within one group's values was 0.63 eV off, against 1.03 eV for predicting no change, but among the metal oxides alone it was hardly better than predicting no change. Barriers for electrons failed the same check (1.6 eV off, no better than no change), and oxynitrides, the interface's own dipole and the other properties are unchecked.", "properties": {"barrier for holes": {"bar": "missed, with an error in a change of 0.63 eV, where 0.5 was allowed and predicting no change gives 1.03", "least_change_taken_as_resolved": "0.65 eV"}}, "failed": {"barrier for electrons": "an error in a change of 1.63 eV, against a bar of 0.50 and 1.60 for predicting no change"}}, "known_limit": "Against 12 measured cases on GaN and SiC, ten of this method's conduction edges were within about 0.8 eV, as often high as low. MgO's was about 3 eV too low, and that of an oxide of Al and Ti 1.5 eV too high. So a change in the barrier for electrons between insulators was no better than predicting none.", "caveats": ["By our own rule, a cell is partly crystallised if its cations' strongest Bragg peak is over half a perfect crystal's. Glassy ones have 0.15 to 0.4 of it, and some lie between.", "The hybrid's gaps of these glasses can miss those of real films by about 2 eV either way. Silica's is 9.9 eV against a measured 8.9 (Afanas'ev and Stesmans, 2000), and MgO's barriers on GaN are 2.3 eV for holes and 0.1 for electrons, against a measured 1.2 and 2.8 (Supardan and colleagues, 2019)."], "quench_ps": 13.8, "partly_crystallised": false, "strongest_bragg_peak_of_the_cations": 0.341, "barriers_ev": {"electrons": null, "holes": null}, "r2scan_gap_at_one_k_point_ev": 0.061, "largest_force_left_ev_angstrom": 0.241, "structure_from_learned_potential": {"lattice_angstrom": [[9.228, 5.328, 0.0], [-9.228, 5.328, 0.0], [0.0, 0.0, 47.819]], "sites_fractional": [["Si", 0.0007, 0.5028, 0.5727], ["Si", 0.17, 0.834, 0.572], ["Si", 0.0053, 0.0012, 0.5741], ["Si", 0.165, 0.3316, 0.5755], ["Si", 0.3362, 0.6696, 0.5745], ["Si", 0.3347, 0.1703, 0.5735], ["Si", 0.5084, 0.5105, 0.5765], ["Si", 0.6711, 0.8366, 0.5734], ["Si", 0.5039, 0.0043, 0.5738], ["Si", 0.6664, 0.3369, 0.572], ["Si", 0.8365, 0.6707, 0.5728], ["Si", 0.8321, 0.1719, 0.5746], ["C", 0.1688, 0.667, 0.5593], ["C", 0.3366, 0.0037, 0.56], ["C", 0.1688, 0.1691, 0.56], ["C", 0.335, 0.5006, 0.562], ["C", 0.5026, 0.8368, 0.5601], ["C", 0.4995, 0.3386, 0.5604], ["C", 0.6703, 0.6702, 0.5594], ["C", 0.8381, 0.0058, 0.5608], ["C", 0.6668, 0.1692, 0.5592], ["C", 0.835, 0.503, 0.5592], ["C", 0.0033, 0.8348, 0.5591], ["C", 0.0013, 0.3358, 0.5605], ["Si", 0.167, 0.6663, 0.5205], ["Si", 0.3342, 0.001, 0.5207], ["Si", 0.167, 0.1673, 0.521], ["Si", 0.3338, 0.4998, 0.522], ["Si", 0.5004, 0.8339, 0.5211], ["Si", 0.4993, 0.3347, 0.5211], ["Si", 0.6668, 0.6668, 0.5208], ["Si", 0.8343, 0.0013, 0.5214], ["Si", 0.6665, 0.1665, 0.5206], ["Si", 0.8337, 0.5007, 0.5204], ["Si", 0.0002, 0.8336, 0.5204], ["Si", 0.0004, 0.3335, 0.5211], ["C", 0.1667, 0.5, 0.5074], ["C", 0.3333, 0.8333, 0.5074], ["C", 0.1667, 1.0, 0.5074], ["C", 0.3333, 0.3333, 0.5074], ["C", 0.5, 0.6667, 0.5074], ["C", 0.5, 0.1667, 0.5074], ["C", 0.6667, 0.5, 0.5074], ["C", 0.8333, 0.8333, 0.5074], ["C", 0.6667, 1.0, 0.5074], ["C", 0.8333, 0.3333, 0.5074], ["C", 0.0, 0.6667, 0.5074], ["C", 0.0, 0.1667, 0.5074], ["Si", 0.1667, 0.5, 0.4678], ["Si", 0.3333, 0.8333, 0.4678], ["Si", 0.1667, 1.0, 0.4678], ["Si", 0.3333, 0.3333, 0.4678], ["Si", 0.5, 0.6667, 0.4678], ["Si", 0.5, 0.1667, 0.4678], ["Si", 0.6667, 0.5, 0.4678], ["Si", 0.8333, 0.8333, 0.4678], ["Si", 0.6667, 1.0, 0.4678], ["Si", 0.8333, 0.3333, 0.4678], ["Si", 0.0, 0.6667, 0.4678], ["Si", 0.0, 0.1667, 0.4678], ["C", 0.1667, 0.6667, 0.4546], ["C", 0.3333, 0.0, 0.4546], ["C", 0.1667, 0.1667, 0.4546], ["C", 0.3333, 0.5, 0.4546], ["C", 0.5, 0.8333, 0.4546], ["C", 0.5, 0.3333, 0.4546], ["C", 0.6667, 0.6667, 0.4546], ["C", 0.8333, 0.0, 0.4546], ["C", 0.6667, 0.1667, 0.4546], ["C", 0.8333, 0.5, 0.4546], ["C", 0.0, 0.8333, 0.4546], ["C", 0.0, 0.3333, 0.4546], ["Si", 0.1667, 0.6667, 0.4151], ["Si", 0.3333, 0.0, 0.4151], ["Si", 0.1667, 0.1667, 0.4151], ["Si", 0.3333, 0.5, 0.4151], ["Si", 0.5, 0.8333, 0.4151], ["Si", 0.5, 0.3333, 0.4151], ["Si", 0.6667, 0.6667, 0.4151], ["Si", 0.8333, 0.0, 0.4151], ["Si", 0.6667, 0.1667, 0.4151], ["Si", 0.8333, 0.5, 0.4151], ["Si", 0.0, 0.8333, 0.4151], ["Si", 0.0, 0.3333, 0.4151], ["C", 1.0, 0.5, 0.4021], ["C", 0.1667, 0.8333, 0.4021], ["C", 0.0, 0.0, 0.4021], ["C", 0.1667, 0.3333, 0.4021], ["C", 0.3333, 0.6667, 0.4021], ["C", 0.3333, 0.1667, 0.4021], ["C", 0.5, 0.5, 0.4021], ["C", 0.6667, 0.8333, 0.4021], ["C", 0.5, 1.0, 0.4021], ["C", 0.6667, 0.3333, 0.4021], ["C", 0.8333, 0.6667, 0.4021], ["C", 0.8333, 0.1667, 0.4021], ["Si", 1.0, 0.5, 0.3625], ["Si", 0.1667, 0.8333, 0.3625], ["Si", 0.0, 0.0, 0.3625], ["Si", 0.1667, 0.3333, 0.3625], ["Si", 0.3333, 0.6667, 0.3625], ["Si", 0.3333, 0.1667, 0.3625], ["Si", 0.5, 0.5, 0.3625], ["Si", 0.6667, 0.8333, 0.3625], ["Si", 0.5, 1.0, 0.3625], ["Si", 0.6667, 0.3333, 0.3625], ["Si", 0.8333, 0.6667, 0.3625], ["Si", 0.8333, 0.1667, 0.3625], ["C", 0.1667, 0.6667, 0.3493], ["C", 0.3333, 0.0, 0.3493], ["C", 0.1667, 0.1667, 0.3493], ["C", 0.3333, 0.5, 0.3493], ["C", 0.5, 0.8333, 0.3493], ["C", 0.5, 0.3333, 0.3493], ["C", 0.6667, 0.6667, 0.3493], ["C", 0.8333, 0.0, 0.3493], ["C", 0.6667, 0.1667, 0.3493], ["C", 0.8333, 0.5, 0.3493], ["C", 0.0, 0.8333, 0.3493], ["C", 0.0, 0.3333, 0.3493], ["H", 0.1667, 0.6667, 0.3269], ["H", 0.3333, 0.0, 0.3269], ["H", 0.1667, 0.1667, 0.3269], ["H", 0.3333, 0.5, 0.3269], ["H", 0.5, 0.8333, 0.3269], ["H", 0.5, 0.3333, 0.3269], ["H", 0.6667, 0.6667, 0.3269], ["H", 0.8333, 0.0, 0.3269], ["H", 0.6667, 0.1667, 0.3269], ["H", 0.8333, 0.5, 0.3269], ["H", 0.0, 0.8333, 0.3269], ["H", 0.0, 0.3333, 0.3269], ["Si", 0.9946, 0.5057, 0.9995], ["Si", 0.1695, 0.8339, 0.9992], ["Si", 0.9968, 0.9975, 0.0003], ["Si", 0.1654, 0.34, 0.9997], ["Si", 0.3344, 0.668, 0.0003], ["Si", 0.3339, 0.1708, 0.9992], ["Si", 0.4988, 0.5002, 0.0005], ["Si", 0.6676, 0.8334, 0.0008], ["Si", 0.4983, 0.0011, 0.9992], ["Si", 0.6599, 0.3333, 0.0017], ["Si", 0.8318, 0.6698, 0.0026], ["Si", 0.8322, 0.1704, 0.9992], ["C", 0.1655, 0.6664, 0.013], ["C", 0.3329, 0.0026, 0.0127], ["C", 0.1629, 0.1683, 0.0114], ["C", 0.3324, 0.501, 0.0133], ["C", 0.5019, 0.8356, 0.0129], ["C", 0.4964, 0.3341, 0.0144], ["C", 0.6653, 0.668, 0.0141], ["C", 0.833, 0.0037, 0.0126], ["C", 0.666, 0.1675, 0.0125], ["C", 0.8291, 0.5017, 0.0137], ["C", 0.0017, 0.8346, 0.0133], ["C", 0.9968, 0.3371, 0.012], ["Si", 0.1665, 0.6665, 0.0524], ["Si", 0.3334, 0.0005, 0.0522], ["Si", 0.1661, 0.1669, 0.0521], ["Si", 0.3329, 0.5, 0.0527], ["Si", 0.5003, 0.8338, 0.0525], ["Si", 0.4991, 0.3331, 0.0531], ["Si", 0.666, 0.6666, 0.0533], ["Si", 0.8332, 0.0011, 0.0526], ["Si", 0.6664, 0.1663, 0.0525], ["Si", 0.8328, 0.5005, 0.0531], ["Si", 0.001, 0.8338, 0.0529], ["Si", 0.9994, 0.3341, 0.0523], ["C", 0.1667, 0.5, 0.0657], ["C", 0.3333, 0.8333, 0.0657], ["C", 0.1667, 1.0, 0.0657], ["C", 0.3333, 0.3333, 0.0657], ["C", 0.5, 0.6667, 0.0657], ["C", 0.5, 0.1667, 0.0657], ["C", 0.6667, 0.5, 0.0657], ["C", 0.8333, 0.8333, 0.0657], ["C", 0.6667, 1.0, 0.0657], ["C", 0.8333, 0.3333, 0.0657], ["C", 0.0, 0.6667, 0.0657], ["C", 0.0, 0.1667, 0.0657], ["Si", 0.1667, 0.5, 0.1053], ["Si", 0.3333, 0.8333, 0.1053], ["Si", 0.1667, 1.0, 0.1053], ["Si", 0.3333, 0.3333, 0.1053], ["Si", 0.5, 0.6667, 0.1053], ["Si", 0.5, 0.1667, 0.1053], ["Si", 0.6667, 0.5, 0.1053], ["Si", 0.8333, 0.8333, 0.1053], ["Si", 0.6667, 1.0, 0.1053], ["Si", 0.8333, 0.3333, 0.1053], ["Si", 0.0, 0.6667, 0.1053], ["Si", 0.0, 0.1667, 0.1053], ["C", 0.1667, 0.6667, 0.1185], ["C", 0.3333, 0.0, 0.1185], ["C", 0.1667, 0.1667, 0.1185], ["C", 0.3333, 0.5, 0.1185], ["C", 0.5, 0.8333, 0.1185], ["C", 0.5, 0.3333, 0.1185], ["C", 0.6667, 0.6667, 0.1185], ["C", 0.8333, 0.0, 0.1185], ["C", 0.6667, 0.1667, 0.1185], ["C", 0.8333, 0.5, 0.1185], ["C", 0.0, 0.8333, 0.1185], ["C", 0.0, 0.3333, 0.1185], ["Si", 0.1667, 0.6667, 0.158], ["Si", 0.3333, 0.0, 0.158], ["Si", 0.1667, 0.1667, 0.158], ["Si", 0.3333, 0.5, 0.158], ["Si", 0.5, 0.8333, 0.158], ["Si", 0.5, 0.3333, 0.158], ["Si", 0.6667, 0.6667, 0.158], ["Si", 0.8333, 0.0, 0.158], ["Si", 0.6667, 0.1667, 0.158], ["Si", 0.8333, 0.5, 0.158], ["Si", 0.0, 0.8333, 0.158], ["Si", 0.0, 0.3333, 0.158], ["C", 1.0, 0.5, 0.171], ["C", 0.1667, 0.8333, 0.171], ["C", 0.0, 0.0, 0.171], ["C", 0.1667, 0.3333, 0.171], ["C", 0.3333, 0.6667, 0.171], ["C", 0.3333, 0.1667, 0.171], ["C", 0.5, 0.5, 0.171], ["C", 0.6667, 0.8333, 0.171], ["C", 0.5, 1.0, 0.171], ["C", 0.6667, 0.3333, 0.171], ["C", 0.8333, 0.6667, 0.171], ["C", 0.8333, 0.1667, 0.171], ["Si", 1.0, 0.5, 0.2106], ["Si", 0.1667, 0.8333, 0.2106], ["Si", 0.0, 0.0, 0.2106], ["Si", 0.1667, 0.3333, 0.2106], ["Si", 0.3333, 0.6667, 0.2106], ["Si", 0.3333, 0.1667, 0.2106], ["Si", 0.5, 0.5, 0.2106], ["Si", 0.6667, 0.8333, 0.2106], ["Si", 0.5, 1.0, 0.2106], ["Si", 0.6667, 0.3333, 0.2106], ["Si", 0.8333, 0.6667, 0.2106], ["Si", 0.8333, 0.1667, 0.2106], ["C", 0.1667, 0.6667, 0.2238], ["C", 0.3333, 0.0, 0.2238], ["C", 0.1667, 0.1667, 0.2238], ["C", 0.3333, 0.5, 0.2238], ["C", 0.5, 0.8333, 0.2238], ["C", 0.5, 0.3333, 0.2238], ["C", 0.6667, 0.6667, 0.2238], ["C", 0.8333, 0.0, 0.2238], ["C", 0.6667, 0.1667, 0.2238], ["C", 0.8333, 0.5, 0.2238], ["C", 0.0, 0.8333, 0.2238], ["C", 0.0, 0.3333, 0.2238], ["H", 0.1667, 0.6667, 0.2462], ["H", 0.3333, 0.0, 0.2462], ["H", 0.1667, 0.1667, 0.2462], ["H", 0.3333, 0.5, 0.2462], ["H", 0.5, 0.8333, 0.2462], ["H", 0.5, 0.3333, 0.2462], ["H", 0.6667, 0.6667, 0.2462], ["H", 0.8333, 0.0, 0.2462], ["H", 0.6667, 0.1667, 0.2462], ["H", 0.8333, 0.5, 0.2462], ["H", 0.0, 0.8333, 0.2462], ["H", 0.0, 0.3333, 0.2462], ["O", 0.1501, 0.3125, 0.6087], ["O", 0.5098, 0.0152, 0.6081], ["O", 0.2039, 0.8649, 0.7106], ["P", 0.3711, 0.9688, 0.7185], ["O", 0.8693, 0.2123, 0.7648], ["O", 0.8309, 0.6839, 0.9665], ["O", 0.4142, 0.1239, 0.7086], ["O", 0.6451, 0.4585, 0.9187], ["P", 0.3711, 0.0574, 0.8994], ["O", 0.0497, 0.3399, 0.8003], ["Sn", 0.4528, 0.3484, 0.9389], ["O", 0.6487, 0.3339, 0.9678], ["P", 0.6776, 0.7008, 0.8249], ["O", 0.7545, 0.0714, 0.9142], ["P", 0.3325, 0.1541, 0.6404], ["O", 0.9711, 0.5102, 0.9655], ["P", 0.9311, 0.1835, 0.7916], ["O", 0.2787, 0.9107, 0.913], ["O", 0.5377, 0.0999, 0.9033], ["Sn", 0.2149, 0.1482, 0.7869], ["O", 0.3366, 0.6776, 0.6077], ["O", 0.776, 0.0047, 0.7001], ["O", 0.584, 0.6184, 0.7976], ["O", 0.0467, 0.6592, 0.65], ["O", 0.8466, 0.6824, 0.6067], ["O", 0.3457, 0.673, 0.9665], ["Sn", 0.3749, 0.83, 0.6379], ["O", 0.8828, 0.8238, 0.6548], ["O", 0.3655, 0.3639, 0.7975], ["O", 0.7079, 0.2381, 0.8438], ["O", 0.1281, 0.7151, 0.8165], ["O", 0.1771, 0.8291, 0.6056], ["Sn", 0.4329, 0.318, 0.7239], ["P", 0.9664, 0.6186, 0.8134], ["P", 0.7195, 0.588, 0.6958], ["O", 0.8931, 0.5587, 0.842], ["O", 0.6169, 0.3982, 0.7991], ["O", 0.1652, 0.5259, 0.9248], ["P", 0.5981, 0.9902, 0.8991], ["O", 0.3338, 0.1711, 0.6077], ["O", 0.21, 0.5759, 0.7022], ["O", 0.4855, 0.2015, 0.6498], ["O", 0.1655, 0.6703, 0.7589], ["O", 0.6526, 0.5807, 0.8456], ["Sn", 0.0352, 0.8404, 0.6316], ["Sn", 0.6798, 0.4039, 0.8387], ["O", 0.6723, 0.0906, 0.6628], ["P", 0.3687, 0.1504, 0.8425], ["O", 0.9156, 0.4945, 0.7928], ["Sn", 0.0228, 0.4381, 0.7643], ["O", 0.6762, 0.8368, 0.6065], ["O", 0.6617, 0.5617, 0.6651], ["P", 0.9898, 0.5048, 0.6393], ["P", 0.1719, 0.3973, 0.9335], ["O", 0.8088, 0.0945, 0.8126], ["O", 0.2311, 0.9954, 0.6487], ["P", 0.2061, 0.4328, 0.7104], ["O", 0.9929, 0.5103, 0.6065], ["P", 0.8584, 0.2113, 0.9316], ["O", 0.9305, 0.4662, 0.7313], ["O", 0.3382, 0.1866, 0.9657], ["O", 0.4756, 0.296, 0.8559], ["O", 0.4618, 0.8806, 0.8032], ["Sn", 0.2798, 0.8478, 0.7842], ["Sn", 0.3395, 0.8247, 0.9443], ["O", 0.8276, 0.3274, 0.922], ["O", 0.6315, 0.4294, 0.7077], ["O", 0.6496, 0.85, 0.6588], ["O", 0.2926, 0.3777, 0.9217], ["O", 0.6971, 0.8278, 0.9662], ["O", 0.1617, 0.3981, 0.7414], ["O", 0.1614, 0.3592, 0.9655], ["O", 0.6109, 0.9719, 0.8688], ["O", 0.2304, 0.1387, 0.832], ["P", 0.7545, 0.0069, 0.6686], ["O", 0.6477, 0.8147, 0.8338], ["O", 0.3587, 0.4479, 0.7073], ["O", 0.008, 0.095, 0.7871], ["O", 0.8384, 0.3976, 0.6495], ["O", 0.3635, 0.1838, 0.9103], ["O", 0.5352, 0.4664, 0.7559], ["O", 0.534, 0.5358, 0.6097], ["O", 0.1757, 0.8261, 0.9655], ["O", 0.5046, 0.5052, 0.9669], ["O", 0.503, 0.8545, 0.9157], ["O", 0.0977, 0.4582, 0.6483], ["O", 0.6822, 0.6923, 0.7104], ["O", 0.015, 0.249, 0.9237], ["Sn", 0.6204, 0.8455, 0.726], ["Sn", 0.0714, 0.6539, 0.7168], ["O", 0.4608, 0.9123, 0.7044], ["O", 0.8336, 0.1725, 0.9631], ["O", 0.8468, 0.7866, 0.8152], ["O", 0.6608, 0.3432, 0.6051], ["O", 0.025, 0.9949, 0.607], ["Sn", 0.6937, 0.7056, 0.6346], ["P", 0.8303, 0.8266, 0.9521], ["P", 0.5209, 0.4552, 0.7871], ["O", 0.8203, 0.1878, 0.6077], ["O", 0.904, 0.0893, 0.6538], ["O", 0.4392, 0.1006, 0.821], ["O", 0.8794, 0.6907, 0.7981], ["O", 0.967, 0.9612, 0.9656], ["O", 0.2731, 0.246, 0.6535], ["Sn", 0.801, 0.4796, 0.9432], ["O", 0.4958, 0.9949, 0.9653], ["O", 0.2687, 0.1923, 0.7474], ["O", 0.3281, 0.0321, 0.8681], ["O", 0.1032, 0.3054, 0.6913], ["Sn", 0.0951, 0.2682, 0.6491], ["Sn", 0.6707, 0.2101, 0.6318], ["Sn", 0.6096, 0.0391, 0.8262], ["O", 0.1718, 0.9492, 0.7869], ["O", 0.3925, 0.971, 0.7505], ["O", 0.8838, 0.6433, 0.6988], ["O", 0.8298, 0.8151, 0.9219]]}, "structure_after_r2scan": {"lattice_angstrom": [[9.228, 5.328, 0.0], [-9.228, 5.328, 0.0], [0.0, 0.0, 47.819]], "sites_fractional": [["Si", 0.0006, 0.5, 0.5722], ["Si", 0.1707, 0.8322, 0.5713], ["Si", 0.0054, 0.9997, 0.574], ["Si", 0.166, 0.3304, 0.5744], ["Si", 0.3358, 0.667, 0.5738], ["Si", 0.3349, 0.1677, 0.5728], ["Si", 0.5072, 0.5063, 0.5756], ["Si", 0.6709, 0.8344, 0.574], ["Si", 0.504, 0.0023, 0.5731], ["Si", 0.6664, 0.3351, 0.5716], ["Si", 0.8373, 0.6679, 0.5717], ["Si", 0.833, 0.1698, 0.5744], ["C", 0.1682, 0.6647, 0.5593], ["C", 0.3364, 0.0013, 0.5599], ["C", 0.1685, 0.1666, 0.56], ["C", 0.3351, 0.4986, 0.5616], ["C", 0.5027, 0.8343, 0.5605], ["C", 0.4989, 0.3357, 0.5602], ["C", 0.6701, 0.6682, 0.5597], ["C", 0.8372, 0.0029, 0.5613], ["C", 0.6672, 0.1674, 0.5593], ["C", 0.8348, 0.5004, 0.5592], ["C", 0.0037, 0.8334, 0.5592], ["C", 0.001, 0.3334, 0.5604], ["Si", 0.167, 0.6661, 0.5203], ["Si", 0.3343, 0.0007, 0.5205], ["Si", 0.1671, 0.167, 0.5208], ["Si", 0.334, 0.4997, 0.5215], ["Si", 0.5009, 0.8338, 0.521], ["Si", 0.4995, 0.3344, 0.5208], ["Si", 0.667, 0.6669, 0.5207], ["Si", 0.8343, 0.0009, 0.5214], ["Si", 0.6669, 0.1665, 0.5204], ["Si", 0.8338, 0.5003, 0.5202], ["Si", 0.0007, 0.8337, 0.5203], ["Si", 0.0003, 0.3332, 0.5209], ["C", 0.1667, 0.5, 0.5074], ["C", 0.3333, 0.8333, 0.5074], ["C", 0.1667, 1.0, 0.5074], ["C", 0.3333, 0.3333, 0.5074], ["C", 0.5, 0.6667, 0.5074], ["C", 0.5, 0.1667, 0.5074], ["C", 0.6667, 0.5, 0.5074], ["C", 0.8333, 0.8333, 0.5074], ["C", 0.6667, 1.0, 0.5074], ["C", 0.8333, 0.3333, 0.5074], ["C", 0.0, 0.6667, 0.5074], ["C", 0.0, 0.1667, 0.5074], ["Si", 0.1667, 0.5, 0.4678], ["Si", 0.3333, 0.8333, 0.4678], ["Si", 0.1667, 1.0, 0.4678], ["Si", 0.3333, 0.3333, 0.4678], ["Si", 0.5, 0.6667, 0.4678], ["Si", 0.5, 0.1667, 0.4678], ["Si", 0.6667, 0.5, 0.4678], ["Si", 0.8333, 0.8333, 0.4678], ["Si", 0.6667, 1.0, 0.4678], ["Si", 0.8333, 0.3333, 0.4678], ["Si", 0.0, 0.6667, 0.4678], ["Si", 0.0, 0.1667, 0.4678], ["C", 0.1667, 0.6667, 0.4546], ["C", 0.3333, 0.0, 0.4546], ["C", 0.1667, 0.1667, 0.4546], ["C", 0.3333, 0.5, 0.4546], ["C", 0.5, 0.8333, 0.4546], ["C", 0.5, 0.3333, 0.4546], ["C", 0.6667, 0.6667, 0.4546], ["C", 0.8333, 0.0, 0.4546], ["C", 0.6667, 0.1667, 0.4546], ["C", 0.8333, 0.5, 0.4546], ["C", 0.0, 0.8333, 0.4546], ["C", 0.0, 0.3333, 0.4546], ["Si", 0.1667, 0.6667, 0.4151], ["Si", 0.3333, 0.0, 0.4151], ["Si", 0.1667, 0.1667, 0.4151], ["Si", 0.3333, 0.5, 0.4151], ["Si", 0.5, 0.8333, 0.4151], ["Si", 0.5, 0.3333, 0.4151], ["Si", 0.6667, 0.6667, 0.4151], ["Si", 0.8333, 0.0, 0.4151], ["Si", 0.6667, 0.1667, 0.4151], ["Si", 0.8333, 0.5, 0.4151], ["Si", 0.0, 0.8333, 0.4151], ["Si", 0.0, 0.3333, 0.4151], ["C", 1.0, 0.5, 0.4021], ["C", 0.1667, 0.8333, 0.4021], ["C", 0.0, 0.0, 0.4021], ["C", 0.1667, 0.3333, 0.4021], ["C", 0.3333, 0.6667, 0.4021], ["C", 0.3333, 0.1667, 0.4021], ["C", 0.5, 0.5, 0.4021], ["C", 0.6667, 0.8333, 0.4021], ["C", 0.5, 1.0, 0.4021], ["C", 0.6667, 0.3333, 0.4021], ["C", 0.8333, 0.6667, 0.4021], ["C", 0.8333, 0.1667, 0.4021], ["Si", 1.0, 0.5, 0.3625], ["Si", 0.1667, 0.8333, 0.3625], ["Si", 0.0, 0.0, 0.3625], ["Si", 0.1667, 0.3333, 0.3625], ["Si", 0.3333, 0.6667, 0.3625], ["Si", 0.3333, 0.1667, 0.3625], ["Si", 0.5, 0.5, 0.3625], ["Si", 0.6667, 0.8333, 0.3625], ["Si", 0.5, 1.0, 0.3625], ["Si", 0.6667, 0.3333, 0.3625], ["Si", 0.8333, 0.6667, 0.3625], ["Si", 0.8333, 0.1667, 0.3625], ["C", 0.1667, 0.6667, 0.3493], ["C", 0.3333, 0.0, 0.3493], ["C", 0.1667, 0.1667, 0.3493], ["C", 0.3333, 0.5, 0.3493], ["C", 0.5, 0.8333, 0.3493], ["C", 0.5, 0.3333, 0.3493], ["C", 0.6667, 0.6667, 0.3493], ["C", 0.8333, 0.0, 0.3493], ["C", 0.6667, 0.1667, 0.3493], ["C", 0.8333, 0.5, 0.3493], ["C", 0.0, 0.8333, 0.3493], ["C", 0.0, 0.3333, 0.3493], ["H", 0.1667, 0.6667, 0.3269], ["H", 0.3333, 0.0, 0.3269], ["H", 0.1667, 0.1667, 0.3269], ["H", 0.3333, 0.5, 0.3269], ["H", 0.5, 0.8333, 0.3269], ["H", 0.5, 0.3333, 0.3269], ["H", 0.6667, 0.6667, 0.3269], ["H", 0.8333, 0.0, 0.3269], ["H", 0.6667, 0.1667, 0.3269], ["H", 0.8333, 0.5, 0.3269], ["H", 0.0, 0.8333, 0.3269], ["H", 0.0, 0.3333, 0.3269], ["Si", 0.9938, 0.5025, 0.9993], ["Si", 0.1683, 0.831, 0.9996], ["Si", 0.9959, 0.9947, 0.0003], ["Si", 0.1641, 0.3356, 0.9997], ["Si", 0.3324, 0.6639, 0.0005], ["Si", 0.3328, 0.1673, 0.9993], ["Si", 0.4973, 0.4971, 0.0003], ["Si", 0.6664, 0.8306, 0.0008], ["Si", 0.4979, 0.9989, 0.9994], ["Si", 0.6591, 0.3305, 0.0016], ["Si", 0.8308, 0.6672, 0.0024], ["Si", 0.8308, 0.1664, 0.9993], ["C", 0.1641, 0.6633, 0.0132], ["C", 0.3322, 0.0002, 0.0129], ["C", 0.1622, 0.1653, 0.0115], ["C", 0.331, 0.4976, 0.0133], ["C", 0.5005, 0.8326, 0.0128], ["C", 0.4958, 0.3315, 0.0143], ["C", 0.6639, 0.6651, 0.014], ["C", 0.8319, 0.001, 0.0127], ["C", 0.6656, 0.1653, 0.0125], ["C", 0.8284, 0.4994, 0.0135], ["C", 0.0006, 0.8321, 0.0134], ["C", 0.9961, 0.334, 0.0118], ["Si", 0.166, 0.6657, 0.0525], ["Si", 0.3333, 0.0002, 0.0523], ["Si", 0.1658, 0.1662, 0.0521], ["Si", 0.3327, 0.4994, 0.0527], ["Si", 0.5003, 0.8332, 0.0525], ["Si", 0.499, 0.3328, 0.053], ["Si", 0.6656, 0.666, 0.0531], ["Si", 0.833, 0.0006, 0.0526], ["Si", 0.6663, 0.1659, 0.0525], ["Si", 0.8326, 0.5002, 0.053], ["Si", 0.0008, 0.8333, 0.0529], ["Si", 0.9992, 0.3336, 0.0522], ["C", 0.1667, 0.5, 0.0657], ["C", 0.3333, 0.8333, 0.0657], ["C", 0.1667, 1.0, 0.0657], ["C", 0.3333, 0.3333, 0.0657], ["C", 0.5, 0.6667, 0.0657], ["C", 0.5, 0.1667, 0.0657], ["C", 0.6667, 0.5, 0.0657], ["C", 0.8333, 0.8333, 0.0657], ["C", 0.6667, 1.0, 0.0657], ["C", 0.8333, 0.3333, 0.0657], ["C", 0.0, 0.6667, 0.0657], ["C", 0.0, 0.1667, 0.0657], ["Si", 0.1667, 0.5, 0.1053], ["Si", 0.3333, 0.8333, 0.1053], ["Si", 0.1667, 1.0, 0.1053], ["Si", 0.3333, 0.3333, 0.1053], ["Si", 0.5, 0.6667, 0.1053], ["Si", 0.5, 0.1667, 0.1053], ["Si", 0.6667, 0.5, 0.1053], ["Si", 0.8333, 0.8333, 0.1053], ["Si", 0.6667, 1.0, 0.1053], ["Si", 0.8333, 0.3333, 0.1053], ["Si", 0.0, 0.6667, 0.1053], ["Si", 0.0, 0.1667, 0.1053], ["C", 0.1667, 0.6667, 0.1185], ["C", 0.3333, 0.0, 0.1185], ["C", 0.1667, 0.1667, 0.1185], ["C", 0.3333, 0.5, 0.1185], ["C", 0.5, 0.8333, 0.1185], ["C", 0.5, 0.3333, 0.1185], ["C", 0.6667, 0.6667, 0.1185], ["C", 0.8333, 0.0, 0.1185], ["C", 0.6667, 0.1667, 0.1185], ["C", 0.8333, 0.5, 0.1185], ["C", 0.0, 0.8333, 0.1185], ["C", 0.0, 0.3333, 0.1185], ["Si", 0.1667, 0.6667, 0.158], ["Si", 0.3333, 0.0, 0.158], ["Si", 0.1667, 0.1667, 0.158], ["Si", 0.3333, 0.5, 0.158], ["Si", 0.5, 0.8333, 0.158], ["Si", 0.5, 0.3333, 0.158], ["Si", 0.6667, 0.6667, 0.158], ["Si", 0.8333, 0.0, 0.158], ["Si", 0.6667, 0.1667, 0.158], ["Si", 0.8333, 0.5, 0.158], ["Si", 0.0, 0.8333, 0.158], ["Si", 0.0, 0.3333, 0.158], ["C", 1.0, 0.5, 0.171], ["C", 0.1667, 0.8333, 0.171], ["C", 0.0, 0.0, 0.171], ["C", 0.1667, 0.3333, 0.171], ["C", 0.3333, 0.6667, 0.171], ["C", 0.3333, 0.1667, 0.171], ["C", 0.5, 0.5, 0.171], ["C", 0.6667, 0.8333, 0.171], ["C", 0.5, 1.0, 0.171], ["C", 0.6667, 0.3333, 0.171], ["C", 0.8333, 0.6667, 0.171], ["C", 0.8333, 0.1667, 0.171], ["Si", 1.0, 0.5, 0.2106], ["Si", 0.1667, 0.8333, 0.2106], ["Si", 0.0, 0.0, 0.2106], ["Si", 0.1667, 0.3333, 0.2106], ["Si", 0.3333, 0.6667, 0.2106], ["Si", 0.3333, 0.1667, 0.2106], ["Si", 0.5, 0.5, 0.2106], ["Si", 0.6667, 0.8333, 0.2106], ["Si", 0.5, 1.0, 0.2106], ["Si", 0.6667, 0.3333, 0.2106], ["Si", 0.8333, 0.6667, 0.2106], ["Si", 0.8333, 0.1667, 0.2106], ["C", 0.1667, 0.6667, 0.2238], ["C", 0.3333, 0.0, 0.2238], ["C", 0.1667, 0.1667, 0.2238], ["C", 0.3333, 0.5, 0.2238], ["C", 0.5, 0.8333, 0.2238], ["C", 0.5, 0.3333, 0.2238], ["C", 0.6667, 0.6667, 0.2238], ["C", 0.8333, 0.0, 0.2238], ["C", 0.6667, 0.1667, 0.2238], ["C", 0.8333, 0.5, 0.2238], ["C", 0.0, 0.8333, 0.2238], ["C", 0.0, 0.3333, 0.2238], ["H", 0.1667, 0.6667, 0.2462], ["H", 0.3333, 0.0, 0.2462], ["H", 0.1667, 0.1667, 0.2462], ["H", 0.3333, 0.5, 0.2462], ["H", 0.5, 0.8333, 0.2462], ["H", 0.5, 0.3333, 0.2462], ["H", 0.6667, 0.6667, 0.2462], ["H", 0.8333, 0.0, 0.2462], ["H", 0.6667, 0.1667, 0.2462], ["H", 0.8333, 0.5, 0.2462], ["H", 0.0, 0.8333, 0.2462], ["H", 0.0, 0.3333, 0.2462], ["O", 0.154, 0.3131, 0.6079], ["O", 0.5078, 0.0105, 0.6079], ["O", 0.2037, 0.8264, 0.7097], ["P", 0.3702, 0.925, 0.7169], ["O", 0.8553, 0.1622, 0.7626], ["O", 0.8297, 0.6819, 0.9663], ["O", 0.4239, 0.0819, 0.7079], ["O", 0.6465, 0.4552, 0.9191], ["P", 0.3677, 0.0433, 0.8988], ["O", 0.0377, 0.2843, 0.7979], ["Sn", 0.4539, 0.3405, 0.9392], ["O", 0.6487, 0.3298, 0.9676], ["P", 0.6651, 0.6453, 0.8231], ["O", 0.7465, 0.0562, 0.9146], ["P", 0.3319, 0.147, 0.6397], ["O", 0.9704, 0.5053, 0.9652], ["P", 0.9223, 0.129, 0.7882], ["O", 0.278, 0.9049, 0.915], ["O", 0.5309, 0.0733, 0.8967], ["Sn", 0.2099, 0.1022, 0.7818], ["O", 0.333, 0.6701, 0.6074], ["O", 0.7732, 0.996, 0.7011], ["O", 0.5758, 0.5678, 0.7952], ["O", 0.0457, 0.6514, 0.6497], ["O", 0.8484, 0.6758, 0.6062], ["O", 0.3408, 0.6648, 0.9666], ["Sn", 0.3537, 0.8234, 0.6347], ["O", 0.8745, 0.806, 0.6546], ["O", 0.3509, 0.3196, 0.7929], ["O", 0.7046, 0.1814, 0.8346], ["O", 0.1187, 0.6712, 0.8144], ["O", 0.1775, 0.8257, 0.6056], ["Sn", 0.432, 0.2791, 0.7202], ["P", 0.9584, 0.5694, 0.8113], ["P", 0.7189, 0.5586, 0.6944], ["O", 0.8849, 0.5025, 0.8396], ["O", 0.5949, 0.3369, 0.7952], ["O", 0.1605, 0.5068, 0.9241], ["P", 0.5946, 0.9655, 0.8978], ["O", 0.3334, 0.1623, 0.6074], ["O", 0.2187, 0.5474, 0.7028], ["O", 0.4831, 0.1901, 0.6499], ["O", 0.1564, 0.6221, 0.7575], ["O", 0.642, 0.5221, 0.8424], ["Sn", 0.0312, 0.8354, 0.6309], ["Sn", 0.6735, 0.346, 0.8335], ["O", 0.6761, 0.0837, 0.6622], ["P", 0.355, 0.0881, 0.8406], ["O", 0.9081, 0.4473, 0.7902], ["Sn", 0.0106, 0.3852, 0.7618], ["O", 0.6744, 0.8296, 0.6078], ["O", 0.6538, 0.5495, 0.6651], ["P", 0.9847, 0.4956, 0.6389], ["P", 0.1661, 0.3786, 0.9333], ["O", 0.8048, 0.0265, 0.8089], ["O", 0.2258, 0.9894, 0.6488], ["P", 0.2064, 0.3986, 0.7095], ["O", 0.9923, 0.5019, 0.6065], ["P", 0.8519, 0.1968, 0.9315], ["O", 0.9271, 0.4224, 0.7282], ["O", 0.3379, 0.1791, 0.9656], ["O", 0.4735, 0.2368, 0.851], ["O", 0.461, 0.8222, 0.799], ["Sn", 0.2788, 0.7979, 0.7822], ["Sn", 0.3411, 0.8214, 0.9455], ["O", 0.8216, 0.3134, 0.9219], ["O", 0.6305, 0.398, 0.7047], ["O", 0.6499, 0.8364, 0.6627], ["O", 0.2849, 0.3547, 0.9218], ["O", 0.6959, 0.825, 0.9661], ["O", 0.1589, 0.3557, 0.7401], ["O", 0.1571, 0.3458, 0.9654], ["O", 0.6218, 0.9363, 0.8688], ["O", 0.2311, 0.0895, 0.8261], ["P", 0.7607, 0.0064, 0.6689], ["O", 0.6313, 0.756, 0.8331], ["O", 0.3592, 0.4146, 0.7061], ["O", 0.0037, 0.0468, 0.781], ["O", 0.8317, 0.3915, 0.6491], ["O", 0.3841, 0.1809, 0.9096], ["O", 0.53, 0.4227, 0.7527], ["O", 0.5293, 0.5245, 0.6094], ["O", 0.1759, 0.8218, 0.966], ["O", 0.5003, 0.498, 0.9666], ["O", 0.4959, 0.8382, 0.9159], ["O", 0.0873, 0.444, 0.6494], ["O", 0.6889, 0.664, 0.7129], ["O", 0.0076, 0.2306, 0.9239], ["Sn", 0.5976, 0.7902, 0.7055], ["Sn", 0.0706, 0.6141, 0.7158], ["O", 0.4496, 0.8621, 0.6988], ["O", 0.8287, 0.1632, 0.9632], ["O", 0.835, 0.7349, 0.8139], ["O", 0.6584, 0.3378, 0.605], ["O", 0.0233, 0.9919, 0.6075], ["Sn", 0.693, 0.6858, 0.6319], ["P", 0.8295, 0.8238, 0.9522], ["P", 0.5085, 0.406, 0.7837], ["O", 0.821, 0.1818, 0.608], ["O", 0.9059, 0.0761, 0.6539], ["O", 0.4121, 0.0008, 0.8262], ["O", 0.8649, 0.6373, 0.7969], ["O", 0.9656, 0.9583, 0.9658], ["O", 0.276, 0.2419, 0.6528], ["Sn", 0.8017, 0.471, 0.9426], ["O", 0.4978, 0.9923, 0.9655], ["O", 0.268, 0.1465, 0.7427], ["O", 0.2901, 0.0043, 0.8701], ["O", 0.102, 0.2796, 0.6895], ["Sn", 0.0959, 0.26, 0.6468], ["Sn", 0.6685, 0.2019, 0.6305], ["Sn", 0.6069, 0.9705, 0.8242], ["O", 0.1788, 0.9068, 0.7813], ["O", 0.4014, 0.9125, 0.7476], ["O", 0.8811, 0.6131, 0.6982], ["O", 0.8298, 0.8153, 0.922]]}, "definitions": "The barrier for holes is the channel's valence edge less the insulator's, and that for electrons is the insulator's conduction edge less the channel's. By our own rule, the glass's valence edge passes over one filled level for every 20 anions, which in oxides usually puts it 0.2 to 0.7 eV under the highest, and with nitrogen can put it further. Its conduction edge passes over up to as many empty levels that are spread over fewer than ten atoms.", "notes_on_the_results": {"why_null": "Most of this design's stacks have no gap, so charge can cross their interfaces and pin the line-up. The mean barriers are left null, as are those of each stack with no gap."}, "run_times": ["r²SCAN and HSE06 on the channel's crystal (8 atoms): 8 s on 16 vCPUs (Intel Xeon).", "melt, quench and vibrations of the glass with PET-MAD, 6 runs (104 atoms): 1,321 to 2,279 s each on 4 vCPUs (AMD EPYC, Intel Xeon).", "r²SCAN relaxation of the glass in the DFT code, 6 runs (104 atoms): 208 to 545 s each on 16 vCPUs (AMD EPYC, Intel Xeon).", "levels of the glass in the DFT code, once with HSE06 and twice with dielectric-dependent PBE0, 6 runs (104 atoms): 262 to 427 s each on 16 vCPUs (AMD EPYC, Intel Xeon).", "melt and quench of the insulator on the channel with PET-MAD, 10 runs (284 atoms): 820 to 1,860 s each on 16 vCPUs (AMD EPYC, Intel Xeon).", "r²SCAN relaxation of the stack in the DFT code, 10 runs (380 atoms): 217 to 698 s each on 16 vCPUs (AMD EPYC, Intel Xeon)."]}